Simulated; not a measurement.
{"formula": "Ti6MoPd", "space_group": "I4/mmm", "property": "optical response and colour of a metal", "method": {"name": "r²SCAN", "program": "dft", "known_error": "In our tests on 21 metals, its reflectance near 633 nm missed the measured one by 4 percentage points in the median, but by 19 to 28 in copper, TiN and AuAl₂, and in an earlier test by 38 in VN."}, "notes": ["The spectrum is that of independent particles, without local fields or spin–orbit coupling. The free electrons' damping isn't calculated, but taken as 0.1 eV. The transitions between bands are smeared by 0.1 eV, and their lifetimes, which would smooth peaks and dips, are left out.", "A reflectance is a flat surface's at normal incidence, and the colour is that of its mirror reflection in daylight. They and ε are means over polarisations. The film is free-standing and has that mean ε, and the sunlight is AM1.5G. The sphere is far smaller than the wavelength, and a value for a range is a mean over photon energy. The dip is the lowest clear local minimum from 390 to 750 nm, and its place is only rough.", "These are the figures of the magnetic order that is given, and can change much with that order. The plasma energy and colour can be far off if the moments are false.", "The lowest plasmon is taken as the first energy at which ε₁ rises through zero with an ε₂ under 2, or under 5 if that zero is sharp. The strongest peak of energy loss can lie far higher. Over 8 eV ε₁ often grazes zero, so the plasmon can be many eV wide, and another zero could have counted. Its energy hasn't been tested against measurement.", "The remaining notes are on the crystal's structure and ground state.", "r²SCAN can give a metal moments that are too large, or that the real one lacks, and can choose the wrong order."], "values": {"unscreened_plasma_energy_of_free_electrons_eV": 2.91, "least_unscreened_plasma_energy_over_polarisations_eV": 2.24, "polarisation_of_plasmon_and_onset": "across c", "lowest_plasmon_eV": 9.59, "interband_onset_eV": null, "reflectance_percent": {"450 nm": 55, "550 nm": 57, "633 nm": 57, "650 nm": 57}, "permittivity_at_633_nm": {"ε1": 0.33, "ε2": 24}, "dip_in_reflectance": {"wavelength_nm": 400, "reflectance_percent": 52}, "interband_ε2": {"0.5 eV": 88, "0.75 eV": 70, "1 eV": 48, "1.25 eV": 33, "1.5 eV": 29, "2 eV": 24, "3 eV": 17, "5 eV": 7.1}, "colour_CIELAB": {"L*": 80, "a*": -1, "b*": 1, "C*": 2}, "sunlight_absorbed_by_an_opaque_piece_percent": 39, "daylight_through_a_10_nm_film_percent": 18, "width_of_hyperbolic_range_eV": 0.0, "absorption_of_a_small_sphere_in_water_um2_per_um3": {"400 to 700 nm": 12, "700 to 1350 nm": 4.5}, "mean_interband_ε2_from_800_to_2500_nm": 50}, "structure": {"cell": {"a": 4.459, "c": 13.217}, "sites": [["Ti", "4e", 0, 0, 0.2451], ["Ti", "8g", 0, 0.5, 0.117], ["Mo", "2a", 0, 0, 0], ["Pd", "2b", 0, 0, 0.5]], "relaxed_in": "r²SCAN", "starting_structure": "a calculated one from the Alexandria database"}, "ground_state": {"method": "r²SCAN", "program": "dft", "energy_above_hull_meV_per_atom": 56, "magnetic_order": "antiferromagnetic"}, "notes_on_the_results": {"notes": ["The free electrons' plasma energy is 2.91 eV (3.2 across c and 2.2 along c). The plasmon is given for light polarised across c, where the crystal conducts best. That polarisation's ε₁ first rises through zero at 1.64 eV, but with an ε₂ of 24 that is too damped to count as a plasmon. The lowest zero that is sharp, or has little loss, is the plasmon at 9.59 eV.", "For light polarised across c, the ε₂ of the transitions between bands is already over 1 at 0.3 eV, the lowest energy that is looked at, so no onset is given. A clear window, in which it stays under 1 just above the plasmon, is looked for only where the plasmon lies under 5 eV.", "At 633 nm, by axis, ε is 3.8 + 24i across c and −6.7 + 24i along c. Depending on the polarisation, it reflects 54% across c and 62% along c, a contrast of 8 points.", "The absorption of a small sphere of it in water has no strong, clear peak between 0.5 and 5 eV, but rises to 68 μm² per μm³ by 5 eV. The sphere's plasmon needs ε₁ near −3.5 and a small ε₂.", "From 1.64 eV to 2.24 eV, ε₁ is negative for one polarisation and positive for another, and that is the widest of several such stretches. But to count as hyperbolic it has to be larger in size than ε₂ in both, and no such range is 0.05 eV wide. Within that stretch it comes nearest at 2.04 eV, where ε is 4.6 + 25i across c and −5.0 + 21i along c."]}, "run_times": {"this_property": ["r²SCAN single point with independent-particle optics (8 atoms, 800 k-points, 400-point k-mesh for the optics, 133 bands, k·p interpolation between the k-points, spin-polarised): 6.2 min on 4 vCPUs (Intel Xeon)."]}}